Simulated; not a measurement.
{"formula": "Tl2Au2P2Se6", "space_group": "C2/m", "property": "Bader charges", "method": {"name": "r²SCAN+rVV10, with Bader's analysis of the density", "program": "our DFT code", "known_error": "In our tests on over 100 crystals, our DFT code's and VASP's mean charges of an element differed by 0.01 e in the median, and by about 0.3 e at most, in perchlorates, where our DFT code's match a calculation with all the electrons."}, "notes": ["Sites are numbered by element in the order of the structure's list, and are given only where an element's atoms differ by 0.05 e or more.", "A Bader charge is not an oxidation state: in a salt it's usually smaller, and in an alloy it also counts how the atoms share the space.", "Our own script averages the atoms' charges, and gives any maximum of the density on a bond between two like atoms of a non-metal or metalloid to those atoms.", "The values leave out spin–orbit coupling.", "The remaining notes are on the crystal's structure and ground state.", "Without spin–orbit coupling, a narrow gap in r²SCAN+rVV10 of a compound of Sb, Te, Hg or Tl can be too wide as well as too narrow."], "values": {"mean_charges_e": {"Tl": 0.62, "Au": -0.02, "P": 0.41, "Se": -0.34}, "charges_of_unlike_sites_e": {"Se1": -0.43, "Se2": -0.29}, "mean_basin_volumes_Å3": {"Tl": 29.5, "Au": 25.4, "P": 14.6, "Se": 28.9}}, "structure": {"cell": {"a": 12.248, "b": 7.163, "c": 8.363, "beta": 121.6}, "sites": [["Tl", "4i", 0.2186, 0, 0.7731], ["Au", "4g", 0, 0.2673, 0], ["P", "4i", 0.4664, 0, 0.3463], ["Se", "4i", 0.2598, 0, 0.1826], ["Se", "8j", 0.0604, 0.2435, 0.3262]], "relaxed_in": "r²SCAN+rVV10", "starting_structure": "a measured one from the Crystallography Open Database"}, "ground_state": {"method": "r²SCAN+rVV10", "program": "our DFT code", "energy_above_hull_meV_per_atom": 0, "magnetic_order": "none"}, "repeats": [{"of": "Bader's analysis", "report": ["The program critic2 divided VASP's r²SCAN+rVV10 density of our DFT code's structure among the atoms by Bader's method.", "Bader charges, in e, as each element's mean: Tl +0.62, Au −0.03, P +0.41 and Se −0.33.", "Where an element's atoms differ, their charges by site are: Se1 −0.44 and Se2 −0.28."]}], "run_times": {"this_property": ["Our DFT code, r²SCAN+rVV10 single point with Bader charges (12 atoms, 120 k-points): 18 s on 16 vCPUs (Intel Xeon)."]}}